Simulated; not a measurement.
{"formula": "ZrTaRu2", "space_group": "Fm-3m", "property": "optical response and colour of a metal", "method": {"name": "r²SCAN", "program": "dft", "known_error": "In our tests on 21 metals, its reflectance near 633 nm missed the measured one by 4 percentage points in the median, but by 19 to 28 in copper, TiN and AuAl₂, and in an earlier test by 38 in VN."}, "notes": ["The spectrum is that of independent particles, without local fields or spin–orbit coupling. The free electrons' damping isn't calculated, but taken as 0.1 eV. The transitions between bands are smeared by 0.1 eV, and their lifetimes, which would smooth peaks and dips, are left out.", "A reflectance is a flat surface's at normal incidence, and the colour is that of its mirror reflection in daylight. They and ε are means over polarisations. The film is free-standing and has that mean ε, and the sunlight is AM1.5G. The sphere is far smaller than the wavelength, and a value for a range is a mean over photon energy. The dip is the lowest clear local minimum from 390 to 750 nm, and its place is only rough.", "These are the figures of the magnetic order that is given, and can change much with that order. The plasma energy and colour can be far off if the moments are false.", "The lowest plasmon is taken as the first energy at which ε₁ rises through zero with an ε₂ under 2, or under 5 if that zero is sharp. The strongest peak of energy loss can lie far higher. Over 8 eV ε₁ often grazes zero, so the plasmon can be many eV wide, and another zero could have counted. Its energy hasn't been tested against measurement."], "caution": "The crystal's structure or ground state is in some doubt; see the notes after the results.", "values": {"unscreened_plasma_energy_of_free_electrons_eV": 5.26, "lowest_plasmon_eV": 15.01, "interband_onset_eV": null, "reflectance_percent": {"450 nm": 53, "550 nm": 51, "633 nm": 47, "650 nm": 46}, "permittivity_at_633_nm": {"ε1": 13, "ε2": 18}, "dip_in_reflectance": {"wavelength_nm": 720, "reflectance_percent": 45}, "interband_ε2": {"0.5 eV": 71, "0.75 eV": 32, "1 eV": 18, "1.25 eV": 17, "1.5 eV": 16, "2 eV": 19, "3 eV": 25, "5 eV": 15}, "colour_CIELAB": {"L*": 76, "a*": -1, "b*": -2, "C*": 3}, "sunlight_absorbed_by_an_opaque_piece_percent": 44, "daylight_through_a_10_nm_film_percent": 19, "absorption_of_a_small_sphere_in_water_um2_per_um3": {"400 to 700 nm": 8.3, "700 to 1350 nm": 6.6}, "mean_interband_ε2_from_800_to_2500_nm": 26}, "structure": {"cell": {"a": 6.407}, "sites": [["Zr", "4a", 0, 0, 0], ["Ta", "4b", 0.5, 0.5, 0.5], ["Ru", "8c", 0.25, 0.25, 0.25]], "relaxed_in": "r²SCAN", "starting_structure": "a calculated one from the Alexandria database"}, "ground_state": {"method": "r²SCAN", "program": "dft", "energy_above_hull_meV_per_atom": 57, "magnetic_order": "ferromagnetic", "kind_of_order_is_decided_in_this_method": false}, "notes_on_the_results": {"notes": ["The mean ε₁ first rises through zero at 1.32 eV, but with an ε₂ of 19 that is too damped to count as a plasmon. The lowest zero that is sharp, or has little loss, is the plasmon at 15.01 eV.", "Up to 8 eV, the mean ε₂ of the transitions between bands has a local peak of 25 at 3.1 eV. It is already over 1 at 0.3 eV, the lowest energy that is looked at, so no onset is given. A clear window, in which it stays under 1 just above the plasmon, is looked for only where the plasmon lies under 5 eV.", "Between 0.5 and 5 eV, a small sphere of it in water absorbs with its most prominent peak at 1.52 eV, where its cross-section for each volume is 8.0 μm² per μm³ and ε is 4.0 + 17i. By 5 eV that cross-section has risen further, to 37. The sphere's plasmon needs ε₁ near −3.5 and a small ε₂.", "The remaining notes are on the crystal's structure and ground state.", "The magnetic order is undecided, since the lowest states are too close to rank with confidence. DFT often gives a metal weak moments that the real one lacks, so this one's may not be real."]}, "run_times": {"this_property": ["r²SCAN single point with independent-particle optics (4 atoms, 15×15×15 k-mesh, 71 bands, k·p interpolation between the k-points, spin-polarised): 2.0 min on 4 vCPUs (Intel Xeon)."]}}